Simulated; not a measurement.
{"formula": "Ti2Rh", "space_group": "Cmcm", "property": "plasma frequency and Fermi velocity", "method": {"name": "r²SCAN", "program": "The DFT code and BoltzTraP2 26.3.1", "known_error": "In our tests on 28 metals, its plasma frequencies missed the measured ones by 13% in the median and were mostly too high, most of all in the magnets Fe and FeSn, at 1.7 and 2.6 times the measured."}, "notes": ["BoltzTraP2 interpolated the bands from 375 irreducible k-points. The sums over the Fermi surface are at 300 K, without spin–orbit coupling. The plasma frequency is Drude's, unscreened. All electrons are taken to have one mean free path λ, which isn't calculated. Correlations that make electrons heavier are left out.", "These are the figures of the magnetic order that is given, and can change much with that order."], "caution": "The crystal's structure or ground state is in some doubt; see the notes after the results.", "values": {"plasma_frequency_eV": 3.82, "rms_fermi_velocity_1e5_m_per_s": 3.32, "resistivity_times_mean_free_path_1e-16_ohm_m2": 11.9, "lowest_plasma_frequency_eV": 2.65, "highest_plasma_frequency_eV": 4.63, "resistivity_times_mean_free_path_along_best_axis_1e-16_ohm_m2": 8.24, "resistivity_times_mean_free_path_along_worst_axis_1e-16_ohm_m2": 22.5, "spin_polarisation_of_current_percent": -2}, "structure": {"cell": {"a": 3.139, "b": 13.386, "c": 4.354}, "sites": [["Ti", "4c", 0, 0.0823, 0.25], ["Ti", "4c", 0, 0.7572, 0.25], ["Rh", "4c", 0, 0.4199, 0.25]], "relaxed_in": "r²SCAN", "starting_structure": "a calculated one from the Open Quantum Materials Database"}, "ground_state": {"method": "r²SCAN", "program": "dft", "energy_above_hull_meV_per_atom": 46, "magnetic_order": "ferromagnetic", "kind_of_order_is_decided_in_this_method": false}, "notes_on_the_results": {"notes": ["The plasma frequency is 4.63 eV along a, 3.92 along c and 2.65 along b, with a root mean square of 3.82.", "The resistivity times λ is 8.24 × 10⁻¹⁶ Ω m² along a, 11.5 along c and 22.5 along b, with a harmonic mean of 11.9.", "The mean plasma frequency is 2.68 eV for the majority spin and 2.72 eV for the minority spin, which add in squares. In these sums the two spins have 0.34 and 0.44 states per eV and atom, with root-mean-square velocities of 3.51 and 3.15 × 10⁵ m/s. With one relaxation time, the current's spin polarisation is 2%, in favour of the minority spin.", "The remaining notes are on the crystal's structure and ground state.", "The crystal lies 46 meV per atom above another structure of this formula, one from the Materials Project in space group I4/mmm.", "The magnetic order is undecided, since the lowest states are too close to rank with confidence. DFT often gives a metal weak moments that the real one lacks, so this one's may not be real."]}, "run_times": {"this_property": ["r²SCAN single point with band energies, 3 runs (6 atoms, 960 k-points, spin-polarised): from 20 s (bands at 168 k-points) to 31 s (bands at 320 k-points) on 16 vCPUs (Intel Xeon), summing to 79 s.", "BoltzTraP2, band interpolation and Boltzmann transport, 2 runs (6 atoms, 13 bands): 5 s (168 irreducible k-points) and 5 s (375 irreducible k-points) on 4 vCPUs (Intel Xeon).", "Together these used 22 vCPU-minutes."]}}